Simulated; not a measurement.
{"formula": "C7H3AgN2O6", "space_group": "P2_1/c", "property": "electric field gradients and quadrupole couplings", "method": {"name": "r²SCAN+rVV10", "program": "dft", "known_error": "In our tests on 74 crystals, 83 quadrupole couplings of various elements lay typically 10% from the measured ones, and within 25% four times in five, though small ones can be far off."}, "notes": ["The gradients are for atoms at rest. Vzz is the tensor's principal value of largest size. A coupling is the size of eQVzz/h, for the isotope's tabulated quadrupole moment Q (Stone, IAEA, INDC(NDS)-0833, 2021). A site's number counts its element's sites in the structure's order.", "Our tests had no ²H, and no ¹⁴N in a molecule. Where water or a CH₃, NH₃ or NH₄ group turns, a measured coupling is an average, and can be far smaller.", "The remaining notes are on the crystal's structure and ground state.", "r²SCAN+rVV10 puts Cu's and Ag's filled d levels too high, so such a compound's gap is typically 0.6 to 1.1 eV too narrow, and can close."], "values": {"sites": {"Ag": {"Vzz_1e21_V_per_m2": -13.9, "asymmetry": 0.34}, "C1": {"Vzz_1e21_V_per_m2": -2.85, "asymmetry": 0.71}, "C2": {"Vzz_1e21_V_per_m2": 3.41, "asymmetry": 0.25}, "C3": {"Vzz_1e21_V_per_m2": 4.02, "asymmetry": 0.27}, "C4": {"Vzz_1e21_V_per_m2": 3.84, "asymmetry": 0.32}, "C5": {"Vzz_1e21_V_per_m2": 4.06, "asymmetry": 0.28}, "C6": {"Vzz_1e21_V_per_m2": 2.45, "asymmetry": 0.27}, "C7": {"Vzz_1e21_V_per_m2": -2.89, "asymmetry": 0.7}, "O1": {"Vzz_1e21_V_per_m2": -22.2, "asymmetry": 0.67, "isotope": "17O", "quadrupole_coupling_size_MHz": 13.7, "highest_NQR_line_MHz": 3.84}, "O2": {"Vzz_1e21_V_per_m2": -22.4, "asymmetry": 0.63, "isotope": "17O", "quadrupole_coupling_size_MHz": 13.8, "highest_NQR_line_MHz": 3.9}, "O3": {"Vzz_1e21_V_per_m2": -11.9, "asymmetry": 0.73, "isotope": "17O", "quadrupole_coupling_size_MHz": 7.35, "highest_NQR_line_MHz": 2.03}, "O4": {"Vzz_1e21_V_per_m2": -21.7, "asymmetry": 0.7, "isotope": "17O", "quadrupole_coupling_size_MHz": 13.4, "highest_NQR_line_MHz": 3.73}, "O5": {"Vzz_1e21_V_per_m2": -10.8, "asymmetry": 0.79, "isotope": "17O", "quadrupole_coupling_size_MHz": 6.69, "highest_NQR_line_MHz": 1.83}, "O6": {"Vzz_1e21_V_per_m2": -22.7, "asymmetry": 0.61, "isotope": "17O", "quadrupole_coupling_size_MHz": 14.0, "highest_NQR_line_MHz": 3.96}, "N1": {"Vzz_1e21_V_per_m2": -2.17, "asymmetry": 0.24, "Vzz_axis": "at 61° to its shortest bond (to O)", "isotope": "14N", "quadrupole_coupling_size_MHz": 1.07, "highest_NQR_line_MHz": 0.871}, "N2": {"Vzz_1e21_V_per_m2": -2.16, "asymmetry": 0.32, "Vzz_axis": "at 61° to its shortest bond (to O)", "isotope": "14N", "quadrupole_coupling_size_MHz": 1.07, "highest_NQR_line_MHz": 0.884}, "H1": {"Vzz_1e21_V_per_m2": 2.74, "asymmetry": 0.01, "isotope": "2H", "quadrupole_coupling_size_MHz": 0.189, "highest_NQR_line_MHz": 0.142}, "H2": {"Vzz_1e21_V_per_m2": 2.81, "asymmetry": 0.02, "isotope": "2H", "quadrupole_coupling_size_MHz": 0.194, "highest_NQR_line_MHz": 0.147}, "H3": {"Vzz_1e21_V_per_m2": 2.79, "asymmetry": 0.02, "isotope": "2H", "quadrupole_coupling_size_MHz": 0.193, "highest_NQR_line_MHz": 0.146}}}, "structure": {"cell": {"a": 5.401, "b": 9.082, "c": 16.032, "beta": 94.17}, "sites": [["Ag", "4e", 0.186, 0.0882, 0.4698], ["C", "4e", 0.2201, 0.5117, 0.6753], ["C", "4e", 0.3108, 0.5434, 0.1411], ["C", "4e", 0.3432, 0.6373, 0.2876], ["C", "4e", 0.3251, 0.0622, 0.111], ["C", "4e", 0.3228, 0.5113, 0.7573], ["C", "4e", 0.4531, 0.5613, 0.2247], ["C", "4e", 0.4565, 0.6376, 0.368], ["O", "4e", 0.0821, 0.1061, 0.9189], ["O", "4e", 0.1081, 0.1543, 0.7877], ["O", "4e", 0.0985, 0.5997, 0.1344], ["O", "4e", 0.1263, 0.7339, 0.9156], ["O", "4e", 0.4129, 0.0312, 0.5866], ["O", "4e", 0.4352, 0.7131, 0.5048], ["N", "4e", -0.0057, 0.5972, 0.6549], ["N", "4e", 0.3313, 0.7113, 0.4344], ["H", "4e", 0.1651, 0.6899, 0.2741], ["H", "4e", 0.2423, 0.0598, 0.0477], ["H", "4e", 0.2322, 0.5688, 0.8057]], "relaxed_in": "r²SCAN+rVV10", "starting_structure": "a measured one from the Crystallography Open Database"}, "ground_state": {"method": "r²SCAN+rVV10", "program": "dft", "energy_above_hull_meV_per_atom": 531, "magnetic_order": "none"}, "notes_on_the_results": {"notes": ["By Löwdin's projections, N1's p orbital along the axis of Vzz holds 1.13 electrons, and the two across it 1.06 each on average; N2's p orbital along the axis of Vzz holds 1.13 electrons, and the two across it 1.06 each on average. These counts move charge from anions to cations, so they compare only between sites with like neighbours, and to about 0.03 electron. In our tests an imbalance of under 0.2 electron followed the gradient poorly.", "The remaining notes are on the crystal's structure and ground state.", "Its volume ends 8% smaller and its cell's b ends 7% shorter than in the measured structure from which it began. The calculation leaves out thermal and zero-point expansion."]}, "run_times": {"this_property": ["r²SCAN+rVV10 single point with electric field gradients (76 atoms, 48 k-points): 42 s on 16 vCPUs (AMD EPYC).", "r²SCAN+rVV10 single point (76 atoms, 48 k-points): 58 s on 16 vCPUs (AMD EPYC).", "Together these used 27 vCPU-minutes."]}}